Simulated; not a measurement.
{"formula": "NiHfF6", "space_group": "Fm-3m", "property": "electric field gradients and quadrupole couplings", "method": {"name": "r²SCAN+U (U = 2.4 eV on Ni)", "program": "dft", "known_error": "In our tests on 74 crystals, none a known magnet or with a U, 83 quadrupole couplings lay typically 10% from the measured ones, but small ones can be far off, and in four salts with nearly degenerate d orbitals Fe's Mössbauer splittings were mostly 1.6 to 3 times too large."}, "notes": ["The gradients are for atoms at rest. Vzz is the tensor's principal value of largest size. A coupling is the size of eQVzz/h, for the isotope's tabulated quadrupole moment Q (Stone, IAEA, INDC(NDS)-0833, 2021).", "Spin–orbit coupling is left out, which can move the gradients at and beside Hf. In our tests it moved some heavy elements' by next to nothing, and Bi's in Bi₂Se₃ by over half.", "The gradients are those of the magnetic state, whose order, uneven filling of the orbitals or slight distortion can give a site a gradient or an asymmetry that the structure's symmetry forbids. Where it makes a site's atoms differ, the largest is given. An NQR line leaves out the hyperfine field of that order, which would split it.", "The remaining notes are on the crystal's structure and ground state.", "In our tests on five chlorides and bromides, the gap in r²SCAN with a U was up to 1.5 eV too narrow. We have tested no fluoride, whose gap may be several eV too narrow.", "r²SCAN+U can choose the wrong magnetic order, or give one to a crystal that really has none."], "structure": {"cell": {"a": 7.986}, "sites": [["Ni", "4a", 0, 0, 0], ["Hf", "4b", 0.5, 0.5, 0.5], ["F", "24e", 0.2498, 0, 0]], "relaxed_in": "r²SCAN+U (U = 2.4 eV on Ni)", "starting_structure": "a calculated one from the Open Quantum Materials Database"}, "values": {"sites": {"Ni": {"Vzz_1e21_V_per_m2": 0.0}, "Hf": {"Vzz_1e21_V_per_m2": -0.011, "asymmetry": 0.0, "isotope": "177Hf", "quadrupole_coupling_size_MHz": 0.864, "highest_NQR_line_MHz": 0.185}, "F": {"Vzz_1e21_V_per_m2": 8.59, "asymmetry": 0.0, "Vzz_axis": "along ⟨100⟩ (along its bonds to Hf and Ni)"}}}, "ground_state": {"method": "r²SCAN+U", "program": "dft", "energy_above_hull_meV_per_atom": 19, "magnetic_order": "antiferromagnetic"}, "notes_on_the_results": {"notes": ["Among the atoms of F, Vzz lies along 3 different directions.", "By Löwdin's projections, F's p orbital along the axis of Vzz holds 1.82 electrons, and the two across it 1.91 each on average. These counts move charge from anions to cations, so they compare only between sites with like neighbours, and to about 0.03 electron. In our tests an imbalance of under 0.2 electron followed the gradient poorly."]}, "run_times": {"this_property": ["r²SCAN+U single point with electric field gradients (16 atoms, 256 k-points, spin-polarised): 21 s on 16 vCPUs (AMD EPYC).", "r²SCAN+U single point (16 atoms, 256 k-points, spin-polarised): 25 s on 16 vCPUs (AMD EPYC).", "Together these used 12 vCPU-minutes."]}}